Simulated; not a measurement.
{"formula": "NaPr2(SO4)2F3", "space_group": "C2/c", "property": "large polarons", "method": {"name": "r²SCAN, by Fröhlich's model and Feynman's solution of it, from the band masses, the Born charges and the vibrations at Γ", "program": "our DFT code", "known_error": "In our tests on six simple semiconductors and halides, the electrons' coupling lay within 20% of the value that follows from measurements in five (listed by Devreese, arXiv:cond-mat/0004497) and was half of it in CuCl (whose measured phonon we took from memory), and holes, edges of d or f bands and compounds of Pb, Bi or Po weren't tested; none of those tests used our PAW files with 4f in the core."}, "notes": ["With 4f held in the core, the band edges are those of the other electrons, and the real crystal may have a 4f level between them.", "Masses are in electron masses, at the polar phonons' energy from each band edge, and α is the Fröhlich coupling. The model leaves out short-range forces, which can trap a carrier whatever its α.", "Here k is in the reciprocal vectors of the cell that is given.", "The remaining notes are on the crystal's structure and ground state.", "Pr is calculated as trivalent, with its 4f electrons held in the core, so their moment and levels are left out. Its PAW file is pslibrary's, regenerated with an added f projector that was set by agreement with VASP.", "Pr's filled 4f level can really lie above the anions' bands, and narrow the gap greatly.", "The gap in r²SCAN is usually too narrow, unless a real 4f level lies inside it."], "structure": {"cell": {"a": 15.656, "b": 6.93, "c": 8.241, "beta": 115.71}, "sites": [["Na", "4e", 0, 0.1223, 0.25], ["Pr", "8f", 0.1197, 0.4086, 0.962], ["S", "8f", 0.1786, 0.0853, 0.6619], ["O", "8f", 0.1197, 0.0901, 0.1139], ["O", "8f", 0.1308, 0.2357, 0.5263], ["O", "8f", 0.1943, 0.1504, 0.8451], ["O", "8f", 0.2249, 0.4527, 0.3208], ["F", "4e", 0, 0.7886, 0.25], ["F", "8f", 0.0446, 0.4436, 0.1602]], "relaxed_in": "r²SCAN", "starting_structure": "a calculated one from the Materials Project"}, "values": {"electron_frohlich_coupling": 8.9, "electron_polaron_binding_meV": null, "electron_polaron_mass_m_e": null, "hole_frohlich_coupling": 14.6, "hole_polaron_binding_meV": null, "hole_polaron_mass_m_e": null, "mean_longitudinal_polar_phonon_meV": 51}, "ground_state": {"method": "r²SCAN", "program": "our DFT code", "energy_above_hull_meV_per_atom": 0, "magnetic_order_without_4f_moments": "none"}, "notes_on_the_results": {"notes": ["ε∞ is 2.76 and ε₀ is 9.28, and 1/ε∞ − 1/ε₀, as a mean over directions, is 0.253. The longitudinal polar modes that screen most lie between 26 and 152 meV. One mean stands for them only roughly.", "Electrons, at a point near k = (0.59, 0.36, −0.04): the conductivity mass is 4.1, and α uses ⟨√m⟩² = 4.3. Summed over the polar modes, α is 8.90, and with a mean phonon of 51 meV the length √(ħ/2mω) is 4.2 Å. The polaron is bound by 580 meV, and its mass is 380. With the band's anisotropy, the coupling adds to the polaron's mass, to first order, as α = 11.43 would in a round band. By direction and band, the masses run from about 1.6 to 18 or more, so one mass stands for them only roughly. The polaron's binding and mass count as no value, since so strongly coupled a carrier may well trap itself and hop, which a large polaron's model doesn't describe.", "Holes, at Γ: the conductivity mass is 11, and α uses ⟨√m⟩² = 11. Summed over the polar modes, α is 14.63, and with a mean phonon of 51 meV the length √(ħ/2mω) is 2.6 Å. The polaron is bound by 1300 meV, and its mass is 12000. With the band's anisotropy, the coupling adds to the polaron's mass, to first order, as α = 19.18 would in a round band. By direction and band, the masses run from about 3.9 to 45 or more, so one mass stands for them only roughly. The polaron's binding and mass count as no value, since so strongly coupled a carrier may well trap itself and hop, which a large polaron's model doesn't describe. Many carriers would lie further from the edge than the band was followed, so the conductivity mass and the polaron's mass are rough.", "Each band within 0.12 eV of an edge is calculated out to 0.4 Å⁻¹ from it, and interpolated smoothly between the calculated directions. The conductivity mass is from the carriers' mean squared speed in those bands, by Boltzmann's weights. Their kT is set to two fifths of the phonons' energy, so that a parabolic band's current would be carried at that energy.", "For the coupling and the range of masses, a band is taken as a parabola in each direction, which understates α and the polaron's mass where it flattens further out. Where it doesn't reach the phonons' energy, the parabola is fitted where it comes nearest to that, and is rough. In the coupling, a split-off band counts by its Boltzmann factor at 300 K, or is left out if it's over 0.04 eV away and flat in some direction. A polaron's mass is the conductivity mass times the factor that Feynman's whole solution gives for the ellipsoid that best fits its band."]}, "run_times": {"this_property": ["Our DFT code, r²SCAN DFPT Γ-point phonons, permittivity and Born charges with their ground state (32 atoms, 30 k-points): 21 min on 16 vCPUs (Intel Xeon).", "Our DFT code, r²SCAN single point with band energies, 2 runs (32 atoms, 30 k-points): 21 s (bands at 105 k-points) and 43 s (bands at 393 k-points) on 16 vCPUs (AMD EPYC).", "Our DFT code, r²SCAN single point with band energies (32 atoms, 30 k-points, bands at 1 k-point): 21 s on 4 vCPUs (Intel Xeon).", "Together these used 6.0 vCPU-hours."]}}